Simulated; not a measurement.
{"formula": "Fe3SnGe2", "space_group": "P6/mmm", "property": "band gap", "method": {"name": "HSE06, without phonons or spin–orbit coupling", "program": "dft", "known_error": "In our tests HSE06 closed several narrow gaps, of up to 0.3 eV, and an optical one of 0.75 eV. A zero can also be false where the real crystal has a lower symmetry."}, "notes": ["The remaining notes are on the crystal's structure and ground state.", "r²SCAN puts the magnetic metals Cr, Fe and Co too low in energy beside many of their compounds, so one that has been made can seem unstable, most of all where that element is among its competing phases. r²SCAN puts grey tin, the reference for Sn, about 0.1 eV per atom too far below white tin, the metal (against the real difference in Mehl et al., arXiv:2010.07168). So a metal's formation energy can be about 0.1 eV too high for each Sn atom, as our fit to measured intermetallics also finds, with a wide scatter. That changes its energy above the hull only where elemental Sn is a competing phase.", "r²SCAN can give a metal moments that are too large, or that the real one lacks, and can choose the wrong order."], "values": {"band_gap_eV": 0.0}, "structure": {"cell": {"a": 5.203, "c": 4.011}, "sites": [["Fe", "3f", 0.5, 0, 0], ["Sn", "1a", 0, 0, 0], ["Ge", "2d", "1/3", "2/3", 0.5]], "relaxed_in": "r²SCAN", "starting_structure": "a calculated one from the Open Quantum Materials Database"}, "ground_state": {"method": "r²SCAN", "program": "dft", "energy_above_hull_meV_per_atom": 95, "band_gap_eV": 0.0, "band_gap_with_spin_orbit_eV": 0.0, "magnetic_order": "antiferromagnetic"}, "run_times": {"this_property": ["HSE06 single point with band energies (12 atoms, 100 k-points, bands at 7 k-points, spin-polarised): 3.8 min on 16 vCPUs (AMD EPYC).", "HSE06 single point (12 atoms, 100 k-points, spin-polarised): 1.7 min on 16 vCPUs (AMD EPYC).", "Together these used 88 vCPU-minutes."]}}